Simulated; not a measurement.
{"material": "NbGe₂ on α-Ga₂O₃(0001)", "family": "contacts to zinc oxide and gallium oxide", "design": {"semiconductor": "alpha-Ga2O3", "face": "(0001)", "contact": "NbGe2"}, "name": "NbGe₂ on α-Ga₂O₃(0001)", "semiconductor": "alpha-Ga2O3", "semiconductor_face": "(0001)", "contact": "NbGe2", "contact_structure": "CrSi₂ type", "contact_space_group": "P6_222", "spin": "none, so any magnetic order is left out", "terminating_element": null, "segregated_element": null, "method": "Periodic cells of alternating semiconductor and contact, each with two interfaces and its own orientation of the contact, which takes the strain. The learned potential PET-MAD chose each cell's endings and arrangement. Our DFT code then relaxed all but the semiconductor's middle in r²SCAN (PAW, 480 eV). A barrier joins r²SCAN's Fermi level to the bulk's HSE06 band edges through the electrostatic potential in that middle, with spin–orbit coupling in the valence edge. It and the interface energy are means of the cell's two interfaces. The interface energy is against the bulk semiconductor and the strained contact, whose strain energy is the learned potential's, at the chemical potentials given, which are in the middle of any range that is left free, and against the pure element for any added atoms. That with no reservoir has each cell at the potentials that favour it least, of those that the two crystals allow. A relaxation has settled once its forces are under 0.12 eV/Å and the next step promises under 0.03 eV, or once they are under 0.35 eV/Å and two steps have gained under 0.03 eV.", "check_against_measurements": {"summary": "This method failed its comparison with measurements on such contacts. Against published electron barriers of 28 contacts on ZnO and β-Ga₂O₃, it was 0.57 eV off (root mean square), and 0.28 eV too low on average. The difference between two contacts was 0.75 eV off, which is worse than the 0.25 eV of predicting none, as it makes barriers vary with the metal far more than measured ones do. Compounds and interface energies are unchecked. That comparison came before the search was made to favour stoichiometric faces, and a rerun of most of its cases was still worse than predicting none. The calculated gaps of ZnO and β-Ga₂O₃ are only 2.50 and 4.19 eV, against a measured 3.35 (as quoted in Allen's thesis, University of Canterbury, 2008) and 4.88 (as quoted by Mock et al., Physical Review B 96, 245205, 2017), so hole barriers are probably too low. So these values are this method's, and aren't known to be a real contact's.", "properties": {}}, "notes": ["with one cell, the barrier is that of the arrangement found, and another search could give a different one", "every interface is clean and at 0 K; the search lets the outer 3 to 4 Å of each crystal mix, which for a reactive metal can take up most or all of the contact, as that may be only 11 Å thick", "the search is short and can miss the lowest arrangement, and the barriers have no image lowering or band bending", "the k-mesh is shifted to leave out the zone's centre, so states at a band's very edge aren't sampled; a negative barrier means that the Fermi level lies in the band, and its size is rough", "VASP supplied the band edges' small steps from the k-mesh to the true extrema, and the spin–orbit shift", "in choosing the cells, any more or less O than a stoichiometric face has was priced at whichever end of the semiconductor's range of chemical potentials favours it least"], "electron_barrier_eV": 1.06, "hole_barrier_eV": 3.56, "hse06_band_gap_eV": 4.62, "interface_energy_J_per_m2": 1.85, "interface_energy_with_no_reservoir_J_per_m2": 1.95, "values_are": "means over the cells", "cells_without_a_result": 0, "barrier_standard_error_eV": 0.4, "barrier_standard_error_is": "from the difference between a cell's two interfaces", "chemical_potentials_against_the_elements_eV": {"Ga": -2.59, "O": -1.72, "Nb": -0.49, "Ge": -0.25}, "cells": [{"contact_face": "(0001)", "contact_strains_percent": [0.1, 0.1], "area_angstrom2": 43.0, "formula": "Ga36Ge28Nb15O54", "electron_barrier_eV": 1.06, "hole_barrier_eV": 3.56, "interface_energy_J_per_m2": 1.85, "rough_electron_barriers_at_the_semiconductors_upper_and_lower_faces_from_the_field_in_its_middle_eV": [1.46, 0.66], "k_mesh": [6, 4, 1], "largest_force_eV_per_angstrom": 0.104, "relaxation_settled": true, "thickest_mixed_layer_angstrom": 0.0, "contact_atoms": 43, "contact_atoms_over_3.6_angstrom_from_the_semiconductors": 30, "structure_from_the_learned_potential": {"lattice_angstrom": [[4.984, 0.0, 0.0], [0.0, 8.633, 0.0], [0.458, -3.295, 37.862]], "species": ["Nb", "Nb", "Ge", "Ge", "Ge", "Ge", "Nb", "Nb", "Ge", "Ge", "Ge", "Ge", "Nb", "Ga", "Ga", "O", "O", "O", "O", "O", "O", "Ga", "Ga", "Ga", "Ga", "O", "O", "O", "O", "O", "O", "Ga", "Ga", "Ga", "Ga", "O", "O", "O", "O", "O", "O", "Ga", "Ga", "Ga", "Ga", "O", "O", "O", "O", "O", "O", "Ga", "Ga", "Ga", "Ga", "O", "O", "O", "O", "O", "O", "Ga", "Ga", "Ga", "Ga", "O", "O", "O", "O", "O", "O", "Ga", "Ga", "Ga", "Ga", "O", "O", "O", "O", "O", "O", "Ga", "Ga", "Ga", "Ga", "O", "O", "O", "O", "O", "O", "Ga", "Ga", "Ga", "Ga", "O", "O", "O", "O", "O", "O", "Ga", "Ga", "Nb", "Nb", "Ge", "Ge", "Ge", "Ge", "Ge", "Ge", "Ge", "Ge", "Nb", "Nb", "Ge", "Ge", "Ge", "Ge", "Nb", "Nb", "Ge", "Ge", "Ge", "Ge", "Nb", "Nb", "Ge", "Ge", "Nb", "Nb", "Ge", "Ge"], "cartesian_positions_angstrom": [[3.377, 3.339, -14.89], [0.884, 7.68, -14.869], [0.868, 4.834, -14.828], [3.385, 6.182, -14.81], [0.925, 1.828, -14.781], [3.357, 0.501, -14.775], [0.925, 3.382, -12.683], [3.338, 7.609, -12.632], [3.501, 2.046, -12.546], [0.824, 6.238, -12.518], [3.355, 4.802, -12.516], [0.77, 0.388, -12.393], [2.452, 1.34, -10.227], [0.563, 4.083, -10.201], [2.742, 6.88, -10.053], [4.07, 1.192, -9.36], [1.667, 5.487, -9.206], [1.644, -0.023, -9.128], [1.875, 2.661, -8.92], [4.227, 6.998, -8.921], [4.298, 4.343, -8.905], [4.932, 8.54, -8.19], [2.631, 4.286, -8.073], [0.036, 5.722, -7.712], [2.418, 1.454, -7.31], [0.662, 1.296, -6.798], [0.779, 7.295, -6.8], [3.438, -0.002, -6.793], [1.028, 4.31, -6.756], [3.281, 2.972, -6.703], [3.289, 5.596, -6.72], [0.02, 2.915, -5.886], [2.488, 7.154, -5.934], [4.984, -0.015, -5.304], [2.494, 4.344, -5.282], [1.746, 8.52, -4.543], [4.227, 1.558, -4.512], [1.524, 2.869, -4.522], [4.236, 4.185, -4.491], [1.73, 5.9, -4.492], [4.002, 7.189, -4.523], [2.492, 1.439, -3.657], [0.0, 5.755, -3.657], [0.0, 2.878, -3.064], [2.492, 7.194, -3.064], [0.757, 4.445, -2.24], [3.249, 2.75, -2.24], [0.979, 1.439, -2.24], [3.249, 0.128, -2.24], [0.757, 7.066, -2.24], [3.471, 5.755, -2.24], [2.492, 4.316, -1.417], [0.0, 0.0, -1.417], [2.492, 1.439, -0.823], [0.0, 5.755, -0.823], [4.228, 1.311, 0.0], [1.736, 3.006, 0.0], [4.005, 4.316, 0.0], [1.736, 5.627, 0.0], [4.228, 7.322, 0.0], [1.513, 8.633, 0.0], [0.0, 2.878, 0.823], [2.492, 7.194, 0.823], [2.492, 4.316, 1.417], [4.984, 8.633, 1.417], [3.249, 5.884, 2.24], [0.757, 4.188, 2.24], [3.471, 2.878, 2.24], [0.757, 1.567, 2.24], [3.249, 8.505, 2.24], [0.979, 7.194, 2.24], [0.0, 5.755, 3.064], [2.492, 1.439, 3.064], [0.0, 2.878, 3.657], [2.492, 7.194, 3.657], [1.738, 2.744, 4.506], [4.225, 4.45, 4.478], [1.524, 5.763, 4.516], [4.23, 7.061, 4.506], [1.733, 0.133, 4.478], [4.016, 1.447, 4.516], [2.5, 4.313, 5.307], [4.992, 8.63, 5.307], [0.005, 5.763, 5.89], [2.497, 1.446, 5.89], [0.909, 4.308, 6.726], [3.401, 8.624, 6.725], [3.247, 3.052, 6.754], [0.754, 7.369, 6.754], [0.78, 1.286, 6.776], [3.272, 5.603, 6.776], [4.978, 2.831, 7.574], [2.485, 7.148, 7.574], [2.43, 4.364, 8.145], [4.921, 0.048, 8.145], [4.08, 1.604, 8.808], [1.588, 5.92, 8.808], [3.906, 7.311, 8.897], [1.414, 2.995, 8.897], [3.851, 4.377, 9.518], [1.359, 0.061, 9.518], [4.907, 5.916, 9.528], [2.415, 1.599, 9.528], [3.835, 4.38, 11.692], [1.343, 0.063, 11.692], [3.848, 7.308, 11.714], [1.356, 2.992, 11.713], [1.372, 5.857, 11.728], [3.864, 1.54, 11.728], [0.105, 3.627, 13.964], [2.597, 7.944, 13.965], [2.591, 5.114, 13.971], [0.098, 0.798, 13.971], [0.089, 6.532, 14.061], [2.581, 2.215, 14.06], [3.799, 5.816, 16.265], [1.308, 1.499, 16.262], [1.377, 7.241, 16.263], [3.868, 2.928, 16.261], [3.832, 0.056, 16.259], [1.339, 4.374, 16.258], [3.816, 7.238, 18.519], [1.323, 2.925, 18.512], [1.364, 5.822, 18.522], [3.858, 1.506, 18.514], [3.834, 4.374, 18.514], [1.344, 0.057, 18.512], [0.086, 3.624, 20.78], [2.566, 7.932, 20.778], [0.092, 6.527, 20.772], [2.589, 2.215, 20.757], [0.114, 0.799, 20.772], [2.607, 5.116, 20.784]]}, "structure_relaxed_in_r2scan": {"lattice_angstrom": [[4.984, 0.0, 0.0], [0.0, 8.633, 0.0], [0.333, -3.364, 37.855]], "species": ["Nb", "Nb", "Ge", "Ge", "Ge", "Ge", "Nb", "Nb", "Ge", "Ge", "Ge", "Ge", "Nb", "Ga", "Ga", "O", "O", "O", "O", "O", "O", "Ga", "Ga", "Ga", "Ga", "O", "O", "O", "O", "O", "O", "Ga", "Ga", "Ga", "Ga", "O", "O", "O", "O", "O", "O", "Ga", "Ga", "Ga", "Ga", "O", "O", "O", "O", "O", "O", "Ga", "Ga", "Ga", "Ga", "O", "O", "O", "O", "O", "O", "Ga", "Ga", "Ga", "Ga", "O", "O", "O", "O", "O", "O", "Ga", "Ga", "Ga", "Ga", "O", "O", "O", "O", "O", "O", "Ga", "Ga", "Ga", "Ga", "O", "O", "O", "O", "O", "O", "Ga", "Ga", "Ga", "Ga", "O", "O", "O", "O", "O", "O", "Ga", "Ga", "Nb", "Nb", "Ge", "Ge", "Ge", "Ge", "Ge", "Ge", "Ge", "Ge", "Nb", "Nb", "Ge", "Ge", "Ge", "Ge", "Nb", "Nb", "Ge", "Ge", "Ge", "Ge", "Nb", "Nb", "Ge", "Ge", "Nb", "Nb", "Ge", "Ge"], "cartesian_positions_angstrom": [[3.495, 3.391, -14.835], [1.002, 7.708, -14.831], [0.965, 4.874, -14.772], [3.509, 6.202, -14.732], [1.053, 1.873, -14.743], [3.446, 0.523, -14.731], [1.046, 3.399, -12.646], [3.404, 7.668, -12.568], [3.613, 2.035, -12.494], [0.869, 6.247, -12.474], [3.444, 4.838, -12.387], [0.83, 0.421, -12.332], [2.447, 1.371, -10.247], [0.571, 4.074, -10.172], [2.694, 6.934, -9.996], [4.055, 1.221, -9.323], [1.646, 5.518, -9.139], [1.661, 0.015, -9.045], [1.854, 2.694, -8.896], [4.2, 7.023, -8.88], [4.304, 4.356, -8.863], [4.927, 8.566, -8.192], [2.633, 4.283, -8.057], [0.041, 5.736, -7.704], [2.411, 1.444, -7.372], [0.673, 1.297, -6.759], [0.775, 7.3, -6.762], [3.44, 0.015, -6.758], [1.023, 4.32, -6.712], [3.265, 2.958, -6.68], [3.289, 5.593, -6.689], [0.013, 2.912, -5.89], [2.493, 7.161, -5.931], [4.985, -0.012, -5.31], [2.487, 4.342, -5.277], [1.74, 8.514, -4.511], [4.232, 1.558, -4.483], [1.515, 2.874, -4.49], [4.228, 4.181, -4.469], [1.735, 5.899, -4.465], [4.002, 7.196, -4.499], [2.492, 1.439, -3.657], [0.0, 5.755, -3.657], [0.0, 2.878, -3.064], [2.492, 7.194, -3.064], [0.757, 4.445, -2.24], [3.249, 2.75, -2.24], [0.979, 1.439, -2.24], [3.249, 0.128, -2.24], [0.757, 7.066, -2.24], [3.471, 5.755, -2.24], [2.492, 4.316, -1.417], [0.0, 0.0, -1.417], [2.492, 1.439, -0.823], [0.0, 5.755, -0.823], [4.228, 1.311, 0.0], [1.736, 3.006, 0.0], [4.005, 4.316, 0.0], [1.736, 5.627, 0.0], [4.228, 7.322, 0.0], [1.513, 8.633, 0.0], [0.0, 2.878, 0.823], [2.492, 7.194, 0.823], [2.492, 4.316, 1.417], [4.984, 8.633, 1.417], [3.249, 5.884, 2.24], [0.757, 4.188, 2.24], [3.471, 2.878, 2.24], [0.757, 1.567, 2.24], [3.249, 8.505, 2.24], [0.979, 7.194, 2.24], [0.0, 5.755, 3.064], [2.492, 1.439, 3.064], [0.0, 2.878, 3.657], [2.492, 7.194, 3.657], [1.742, 2.746, 4.483], [4.222, 4.453, 4.452], [1.522, 5.758, 4.49], [4.234, 7.061, 4.483], [1.729, 0.136, 4.452], [4.014, 1.442, 4.49], [2.502, 4.313, 5.31], [4.993, 8.63, 5.31], [0.011, 5.766, 5.896], [2.502, 1.449, 5.895], [0.913, 4.296, 6.687], [3.405, 8.614, 6.688], [3.257, 3.054, 6.725], [0.766, 7.372, 6.724], [0.778, 1.285, 6.741], [3.27, 5.603, 6.741], [4.984, 2.827, 7.573], [2.492, 7.144, 7.574], [2.438, 4.366, 8.142], [4.929, 0.049, 8.142], [4.079, 1.598, 8.772], [1.588, 5.914, 8.774], [3.92, 7.3, 8.857], [1.429, 2.984, 8.855], [3.867, 4.373, 9.496], [1.375, 0.056, 9.495], [4.924, 5.932, 9.567], [2.431, 1.614, 9.566], [3.837, 4.353, 11.689], [1.342, 0.035, 11.69], [3.885, 7.242, 11.75], [1.388, 2.924, 11.75], [1.303, 5.79, 11.774], [3.794, 1.473, 11.774], [0.088, 3.578, 13.988], [2.582, 7.894, 13.988], [2.593, 5.055, 13.998], [0.101, 0.741, 13.996], [0.082, 6.475, 14.1], [2.575, 2.158, 14.1], [3.777, 5.782, 16.298], [1.285, 1.466, 16.298], [1.374, 7.193, 16.289], [3.866, 2.878, 16.29], [3.821, 0.014, 16.294], [1.331, 4.332, 16.295], [3.793, 7.19, 18.559], [1.295, 2.876, 18.556], [1.353, 5.788, 18.56], [3.849, 1.47, 18.552], [3.82, 4.328, 18.551], [1.331, 0.013, 18.55], [0.061, 3.581, 20.828], [2.555, 7.905, 20.823], [0.082, 6.492, 20.826], [2.574, 2.179, 20.795], [0.105, 0.766, 20.813], [2.591, 5.076, 20.815]]}}], "notes_on_the_results": {"notes": ["the search could add or remove atoms at the chemical potentials given, as if from a reservoir, and the interface energy includes what that gained; had the two crystals been their only source, with pure elements left over, the same cells would give 1.95 J/m², or less if those elements reacted in turn"]}, "run_times": ["structure search with the learned potential PET-MAD (133 atoms): 539 s on 16 vCPUs (Intel Xeon).", "r²SCAN relaxation in our DFT code (133 atoms): 315 s on 16 vCPUs (AMD EPYC).", "r²SCAN single point in our DFT code (133 atoms): 670 s on 16 vCPUs (AMD EPYC)."]}